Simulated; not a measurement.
{"formula": "Cs2CaSnF6", "space_group": "Fm-3m", "property": "orbital make-up of the electronic states", "method": {"name": "r²SCAN, with Löwdin's projections of the states", "program": "our DFT code", "known_error": "In our tests on 61 crystals, our DFT code and VASP agreed within 0.05 eV on a centre and 1 point on a share nine times in ten, but another choice of orbitals often changes a share by 10 to 60% of itself, and typically moves a centre by 0.1 eV, or by 0.3 for an early metal's d and 0.7 for a metal's p."}, "notes": ["Our DFT code projects the states on free atoms' orbitals, made orthogonal by Löwdin's method, and our own script averages over energy, so counts and shares are approximate.", "A shell's centre is the mean energy of the middle 80% of its filled states, over all its element's atoms, and its marks are the means around their 10% and 90% points. Its count includes its share of the bonds, so a formally empty shell has one too.", "What a shell has below the lowest energy that is counted, as in the 2s bands of N, O and F, is left out, so its count can be short.", "Energies are from the valence-band top, and states are counted down to −12 eV, or −17 for Cs 5p and Sn 5s. A shell may have gaps between its marks, so its centre is a mean and needn't be a level. Weight in a distant band can pull a mark far out, and the centre too.", "The shares of the highest filled and the lowest empty state are means over any states that are degenerate with them. Those within 0.3 eV can differ, since a flatter band nearby can outweigh that state.", "The rest of the states lies in shells that aren't named, such as most elements' outer s, or in no orbital, as between the atoms. Most metals' empty p shells aren't projected on, so their neighbours' counts and shares take in part of that weight.", "The empty d shell of Ca is projected on for the shares, and not for the counts.", "The empty d shell of Cs isn't projected on, so the other atoms' shares take in part of that weight.", "The d shell of Ca is wide enough to take in part of the neighbours' states, so its weight in the filled states can be too high.", "These states are calculated without spin–orbit coupling, which would split Cs 5p and Sn 5p.", "The remaining notes are on the crystal's structure and ground state.", "The gap of a halide in r²SCAN is typically 25 to 35% too narrow, by our tests."], "values": {"filled_shells": {"Cs 5p": {"electrons_per_atom": 5.9, "centre_eV": -7.43, "lower_mark_eV": -7.6, "upper_mark_eV": -6.6}, "Sn 5s": {"electrons_per_atom": 1.8, "centre_eV": -3.24, "lower_mark_eV": -6.8, "upper_mark_eV": -0.1}, "Sn 5p": {"electrons_per_atom": 0.7, "centre_eV": -4.66, "lower_mark_eV": -6.6, "upper_mark_eV": -4.2}, "F 2p": {"electrons_per_atom": 5.8, "centre_eV": -3.64, "lower_mark_eV": -4.9, "upper_mark_eV": -3.1}}, "shares_within_0.3_eV_of_the_valence_band_top_percent": {"Sn 5s": 46, "F 2p": 44, "Ca 3d": 3, "the rest": 7}, "shares_within_0.3_eV_of_the_conduction_band_bottom_percent": {"Sn 5p": 60, "F 2p": 7, "Ca 3d": 3, "Sn 5s": 1, "the rest": 29}, "shares_of_the_highest_filled_state_percent": {"F 2p": 48, "Sn 5s": 45, "the rest": 6}, "shares_of_the_lowest_empty_state_percent": {"Sn 5p": 57, "F 2p": 6, "Ca 3d": 5, "Sn 5s": 1, "the rest": 31}}, "structure": {"cell": {"a": 9.258}, "sites": [["Cs", "8c", 0.25, 0.25, 0.25], ["Ca", "4a", 0, 0, 0], ["Sn", "4b", 0.5, 0.5, 0.5], ["F", "24e", 0.2428, 0, 0]], "relaxed_in": "r²SCAN", "starting_structure": "a calculated one from the Open Quantum Materials Database"}, "ground_state": {"method": "r²SCAN", "program": "our DFT code", "energy_above_hull_meV_per_atom": 74, "magnetic_order": "none"}, "notes_on_the_results": {"notes": ["The highest energy at which Cs 5p holds most of the states is −7.15 eV, and the next band begins 0.30 eV above that."]}, "run_times": {"this_property": ["Our DFT code, r²SCAN single point with density of states, 2 runs (10 atoms, 5×5×5 k-mesh, 11×11×11 k-mesh for the density of states): 8 to 9 s each on 16 vCPUs (Intel Xeon).", "Of these, the runs added for the analysis of the shells (methods run: r²SCAN) used 2.1 vCPU-minutes.", "Of these, the runs added for the analysis of the band edges (methods run: r²SCAN) used 2.4 vCPU-minutes.", "A calculation may also rest on runs that weren't added for it."]}}